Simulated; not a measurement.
{"material": "amorphous SiO₂/largely crystalline HfO₂ with an oxide layer of 75% V and 25% Mg", "family": "dipole layers between amorphous silica and largely crystalline hafnia", "design": {"dopant": "Mg", "codopant": "V", "share": 75}, "added_cations_1e14_per_cm2": {"Mg": 1.81, "V": 5.44}, "method": "Learned potentials made this structure. NEP89 quenched the two films, and PET-MAD relaxed them, and then, with every mass set to 25 u, melted the middle of the stack at 5000 K, held it at 3200 K for 4.5 ps, cooled it to 1400 K in 9 ps and then to 100 K, and relaxed it. r²SCAN at 500 eV (PAW, Γ point, dipole correction) then relaxed it for up to 12 steps, towards 0.12 eV/Å. Atoms tagged 0 stayed where the potentials put them, and those tagged 2 moved as one body. The undoped stacks' and crystalline oxides' values were calculated beforehand in the DFT code, with the same PAW files. A threshold shift is the vacuum step of a blank, which is the same stack with a layer of HfO₂, less this stack's.", "check_against_measurements": "This method missed its check: for six elements, differences between mean shifts were 0.32 V off, where 0.25 was allowed and predicting no change gives 0.44. That supports a large change's direction, and not its size. The other quantities are unchecked. No measured shift was compared for V.", "limits": "There is no silicon channel, gate metal or fixed charge, and the layer was put at the interface by hand. The potentials have no explicit long-range electrostatics. PET-MAD's energies favour large dipoles more than r²SCAN's do, so it probably exaggerates differences between layers. The slab's free faces can set its gap. The melt's height is fixed by an assumed volume for each oxide, which the added thickness mostly repeats.", "note": "This is one small glass. Its step scatters from glass to glass by 0.6 to 1.2 V, depending on the layer, so only the mean of many is a prediction. A state's shares are as the DFT code divides it among the atoms, and another division would give other shares.", "zero_of_the_shifts": "The blank only adds HfO₂ to HfO₂, which should shift nothing, yet its vacuum step lies 0.26 ± 0.05 V from that of the stack with no layer, for an unknown cause. So the zero of these shifts is unsure by about that much, and those from the blank were mostly more negative than the measured ones. This layer's mean shift is negative from the blank and positive from the stack with no layer, so the calculation doesn't show which way it moves a threshold.", "threshold_shift_of_all_cells_V": {"mean": -0.154, "standard_error": 0.07, "cells": 122, "mean_from_the_stack_with_no_layer": 0.121}, "r2SCAN": {"vacuum_step_hafnia_less_silica_eV": -0.229, "slab_gap_eV": 1.566, "highest_filled_state_shares": {"Si": 0.0, "O": 0.94, "Hf": 0.05, "Mg": 0.0, "V": 0.01}, "lowest_empty_state_shares": {"Si": 0.02, "O": 0.27, "Hf": 0.01, "Mg": 0.0, "V": 0.7}, "threshold_shift_V": -1.566, "largest_force_left_eV_per_angstrom": 0.537, "dopants": {"Mg": {"effective_coordination_number": 3.9, "oxygen_bond_angstrom": 1.963, "share_of_its_oxygens_on_Si": 0.5, "share_of_its_oxygens_on_Hf": 0.38}, "V": {"effective_coordination_number": 3.84, "oxygen_bond_angstrom": 1.712, "share_of_its_oxygens_on_Si": 0.26, "share_of_its_oxygens_on_Hf": 0.61}}, "Si_O_Si_bridges": 40, "oxygens_on_one_Si": 15, "O_O_bonds": 0}, "structure_from_the_learned_potentials": {"cell_angstrom": [10.5, 10.5, 29.0], "elements": "Si O O Si O O Si O O O O O O O O O O O Si Si O Si O O O O Si Si O O Si O O Si Si O Si O Si Si O O O O Si Si O O O O O O O Si Si O O O Si Si Si O O Si O O O Si O O O Si O O O O Hf O O O O Hf O O O O Hf O O O O O O Hf O Hf O O Hf O O O O Hf Hf Hf Hf Hf O Hf Hf Hf Hf O Hf Hf Hf O Hf O O O O Hf O Hf O O O O O O O O O O Hf O O Hf O Hf O O Mg O V V O V O O O O V V O O O O O O Mg O O V O O O", "tags": "0010011010001101100100001001101110110010011110000110110111001001011101011112112111121122221212222122122211212111212211221112211122121222112221121111111111111111111111111", "positions_angstrom": [[9.808, 4.388, 5.799], [6.827, 3.411, 7.593], [8.922, 6.66, 11.956], [0.954, 9.727, 6.247], [6.502, 7.398, 5.251], [5.015, 6.786, 9.575], [3.05, 4.522, 9.012], [2.878, 5.903, 8.155], [8.71, 7.642, 9.542], [0.759, 0.532, 5.261], [5.803, 4.938, 5.803], [9.678, 7.114, 7.254], [1.085, 4.439, 12.755], [4.83, 9.954, 10.297], [9.866, 4.404, 7.414], [3.154, 8.446, 8.948], [3.77, 0.473, 18.12], [4.779, 7.23, 7.088], [6.358, 0.833, 6.235], [8.608, 0.347, 10.939], [8.28, 4.0, 5.405], [10.03, 7.358, 5.691], [0.396, 3.266, 5.306], [7.738, 0.859, 7.133], [6.165, 4.448, 10.009], [0.888, 8.255, 5.565], [6.811, 3.658, 5.996], [9.372, 7.863, 11.059], [2.303, 9.819, 11.097], [4.859, 0.7, 6.951], [0.028, 4.043, 8.802], [2.555, 7.887, 12.896], [4.8, 1.326, 12.149], [3.263, 0.778, 7.385], [5.809, 3.32, 8.885], [6.936, 5.558, 14.439], [3.914, 7.117, 8.431], [10.159, 9.804, 7.269], [5.556, 0.807, 10.829], [6.037, 6.415, 6.446], [4.265, 3.652, 8.412], [0.927, 0.327, 18.192], [5.75, 1.89, 9.603], [1.6, 3.788, 8.879], [3.114, 7.231, 14.256], [0.844, 1.93, 6.111], [7.196, 6.24, 7.604], [6.655, 10.052, 5.254], [10.175, 5.834, 5.125], [0.454, 2.024, 14.053], [4.419, 8.114, 14.756], [2.39, 1.992, 6.674], [0.534, 7.947, 11.206], [3.301, 9.804, 9.842], [7.415, 8.677, 5.648], [9.029, 9.391, 11.463], [9.742, 4.211, 10.098], [3.046, 0.686, 8.98], [9.21, 0.554, 7.78], [8.287, 7.394, 8.023], [0.473, 0.387, 14.478], [6.299, 2.237, 5.39], [8.869, 8.301, 5.003], [1.493, 8.875, 12.135], [10.222, 1.77, 7.311], [1.946, 7.16, 15.349], [7.03, 0.324, 11.133], [5.102, 5.536, 10.573], [7.6, 8.695, 7.29], [9.073, 0.566, 9.379], [2.43, 9.941, 6.915], [8.378, 4.748, 14.755], [6.337, 2.716, 20.333], [4.453, 8.66, 17.458], [6.491, 5.42, 20.315], [6.243, 8.975, 23.985], [4.938, 1.998, 14.03], [3.033, 7.715, 19.852], [2.745, 8.978, 23.987], [9.787, 2.614, 19.665], [1.532, 0.115, 15.659], [10.208, 9.283, 18.639], [2.647, 2.618, 19.743], [4.49, 6.572, 21.983], [1.153, 5.27, 18.144], [4.753, 3.006, 18.202], [4.488, 2.575, 23.559], [9.741, 6.536, 23.944], [0.991, 9.297, 22.174], [2.741, 3.723, 23.997], [8.117, 8.879, 18.479], [6.239, 1.282, 23.93], [1.256, 4.552, 15.491], [2.742, 10.412, 22.454], [0.984, 1.327, 21.974], [6.243, 10.413, 22.457], [4.487, 1.322, 21.973], [7.361, 3.928, 18.017], [9.743, 10.416, 22.46], [9.743, 8.98, 23.992], [9.284, 5.292, 20.309], [4.492, 9.295, 22.168], [7.992, 1.326, 21.978], [4.493, 7.829, 23.564], [0.865, 1.45, 19.86], [8.074, 3.612, 19.87], [0.989, 2.574, 23.564], [4.63, 6.272, 19.822], [6.236, 3.723, 23.987], [1.238, 6.674, 19.752], [7.982, 7.024, 19.969], [2.838, 4.057, 18.334], [7.994, 7.829, 23.564], [5.854, 7.857, 19.716], [6.24, 5.163, 22.463], [2.74, 5.164, 22.469], [4.229, 9.344, 19.444], [8.85, 4.134, 13.288], [0.992, 7.831, 23.569], [9.74, 1.284, 23.934], [9.568, 8.25, 16.473], [2.837, 0.021, 20.394], [5.675, 0.035, 20.148], [9.742, 5.166, 22.47], [7.995, 6.575, 21.982], [0.55, 6.32, 16.437], [10.034, 10.407, 20.303], [9.936, 7.771, 20.053], [7.992, 4.049, 22.177], [7.996, 9.298, 22.172], [2.734, 5.223, 20.295], [2.742, 6.536, 23.94], [6.9, 9.16, 16.052], [2.737, 1.281, 23.925], [0.991, 4.05, 22.182], [6.245, 6.533, 23.934], [8.722, 2.12, 13.732], [8.362, 6.45, 18.016], [4.487, 4.046, 22.172], [7.99, 2.577, 23.564], [9.739, 3.726, 23.996], [4.681, 1.782, 19.922], [4.118, 5.528, 18.09], [0.988, 6.577, 21.986], [9.837, 5.006, 11.879], [0.799, 9.863, 13.25], [5.491, 5.293, 13.519], [2.817, 0.892, 16.704], [9.37, 0.406, 14.87], [6.19, 2.993, 17.131], [3.574, 4.881, 10.524], [3.869, 5.769, 14.068], [5.477, 3.364, 15.614], [2.407, 2.496, 16.927], [8.054, 7.833, 17.076], [5.422, 8.235, 16.19], [5.575, 6.146, 12.002], [6.292, 6.895, 16.66], [5.527, 3.756, 12.993], [9.341, 5.824, 15.462], [6.896, 1.341, 14.119], [0.97, 7.782, 18.048], [7.564, 0.426, 15.731], [8.245, 3.304, 15.464], [4.059, 0.847, 15.499], [1.513, 3.578, 14.095], [9.158, 1.518, 11.892], [3.062, 2.948, 13.952], [6.721, 1.421, 17.161]]}, "structure_after_r2SCAN": {"cell_angstrom": [10.5, 10.5, 29.0], "elements": "Si O O Si O O Si O O O O O O O O O O O Si Si O Si O O O O Si Si O O Si O O Si Si O Si O Si Si O O O O Si Si O O O O O O O Si Si O O O Si Si Si O O Si O O O Si O O O Si O O O O Hf O O O O Hf O O O O Hf O O O O O O Hf O Hf O O Hf O O O O Hf Hf Hf Hf Hf O Hf Hf Hf Hf O Hf Hf Hf O Hf O O O O Hf O Hf O O O O O O O O O O Hf O O Hf O Hf O O Mg O V V O V O O O O V V O O O O O O Mg O O V O O O", "tags": "0010011010001101100100001001101110110010011110000110110111001001011101011112112111121122221212222122122211212111212211221112211122121222112221121111111111111111111111111", "positions_angstrom": [[9.808, 4.388, 5.799], [6.827, 3.411, 7.593], [9.24, 6.515, 11.933], [0.954, 9.727, 6.247], [6.502, 7.398, 5.251], [4.99, 6.778, 9.603], [3.046, 4.52, 9.004], [2.878, 5.903, 8.155], [8.623, 7.493, 9.555], [0.759, 0.532, 5.261], [5.803, 4.938, 5.803], [9.678, 7.114, 7.254], [0.922, 4.121, 13.065], [4.984, 9.91, 10.127], [9.866, 4.404, 7.414], [3.17, 8.454, 8.905], [3.305, -0.041, 17.92], [4.779, 7.23, 7.088], [6.358, 0.833, 6.235], [8.663, 0.215, 10.938], [8.28, 4.0, 5.405], [10.03, 7.358, 5.691], [0.396, 3.266, 5.306], [7.738, 0.859, 7.133], [6.156, 4.439, 10.006], [0.888, 8.255, 5.565], [6.811, 3.658, 5.996], [9.386, 7.755, 10.993], [2.513, 9.694, 11.149], [4.859, 0.7, 6.951], [0.02, 3.932, 8.779], [2.295, 7.456, 12.587], [4.735, 1.202, 12.007], [3.263, 0.778, 7.385], [5.808, 3.325, 8.874], [6.89, 5.219, 14.437], [3.914, 7.117, 8.431], [10.159, 9.804, 7.269], [5.609, 0.789, 10.735], [6.037, 6.415, 6.446], [4.265, 3.652, 8.412], [0.045, -0.197, 17.921], [5.762, 1.872, 9.518], [1.607, 3.778, 8.835], [2.873, 6.948, 14.012], [0.844, 1.93, 6.111], [7.196, 6.24, 7.604], [6.655, 10.052, 5.254], [10.175, 5.834, 5.125], [0.433, 1.643, 14.176], [4.036, 8.049, 14.418], [2.39, 1.992, 6.674], [0.489, 8.113, 10.807], [3.406, 9.779, 9.82], [7.415, 8.677, 5.648], [8.793, 9.193, 11.444], [9.755, 3.982, 10.095], [3.066, 0.664, 8.987], [9.21, 0.554, 7.78], [8.287, 7.394, 8.023], [0.35, -0.026, 14.401], [6.299, 2.237, 5.39], [8.869, 8.301, 5.003], [1.483, 8.715, 11.936], [10.222, 1.77, 7.311], [1.713, 6.844, 15.1], [7.111, 0.524, 11.152], [5.085, 5.512, 10.588], [7.6, 8.695, 7.29], [9.092, 0.442, 9.368], [2.43, 9.941, 6.915], [8.33, 4.402, 14.599], [5.704, 2.08, 20.117], [3.768, 8.172, 17.193], [5.864, 4.79, 20.138], [5.633, 8.332, 23.78], [4.903, 1.702, 13.937], [2.437, 7.1, 19.665], [2.134, 8.335, 23.782], [9.195, 1.971, 19.539], [1.4, -0.523, 15.539], [9.533, 8.697, 18.451], [1.995, 2.025, 19.328], [3.879, 5.93, 21.778], [0.561, 4.764, 18.016], [4.229, 2.429, 17.972], [3.878, 1.932, 23.354], [9.131, 5.894, 23.739], [0.381, 8.654, 21.969], [2.131, 3.08, 23.792], [7.428, 8.3, 18.486], [5.629, 0.639, 23.725], [1.48, 4.164, 15.764], [2.132, 9.769, 22.249], [0.373, 0.684, 21.769], [5.633, 9.77, 22.252], [3.877, 0.679, 21.768], [6.874, 3.476, 17.93], [9.132, 9.774, 22.255], [9.133, 8.337, 23.787], [8.648, 4.642, 20.099], [3.882, 8.652, 21.963], [7.382, 0.683, 21.773], [3.883, 7.186, 23.359], [0.27, 0.804, 19.627], [7.491, 2.918, 19.783], [0.379, 1.932, 23.359], [4.015, 5.604, 19.622], [5.626, 3.08, 23.782], [0.667, 6.095, 19.592], [7.417, 6.334, 19.753], [2.211, 3.504, 17.932], [7.384, 7.186, 23.36], [5.16, 7.225, 19.437], [5.629, 4.52, 22.258], [2.13, 4.521, 22.264], [3.653, 8.693, 19.227], [8.612, 3.798, 13.088], [0.382, 7.188, 23.364], [9.129, 0.641, 23.73], [8.804, 7.945, 16.362], [2.226, -0.571, 20.151], [5.049, -0.574, 19.944], [9.131, 4.524, 22.265], [7.384, 5.932, 21.777], [0.427, 5.933, 16.288], [9.449, 9.754, 20.145], [9.338, 7.095, 19.832], [7.382, 3.406, 21.972], [7.385, 8.655, 21.967], [2.152, 4.6, 20.086], [2.132, 5.893, 23.735], [6.296, 9.0, 16.071], [2.127, 0.638, 23.72], [0.38, 3.407, 21.977], [5.634, 5.89, 23.73], [8.686, 1.797, 13.685], [7.671, 5.938, 17.73], [3.877, 3.403, 21.967], [7.379, 1.934, 23.359], [9.129, 3.083, 23.791], [4.026, 1.174, 19.716], [3.521, 4.943, 17.835], [0.377, 5.935, 21.781], [9.827, 4.73, 11.907], [0.744, 9.601, 13.087], [5.417, 5.07, 13.511], [2.698, 0.359, 16.376], [9.249, -0.012, 14.736], [5.751, 2.528, 17.077], [3.554, 4.864, 10.523], [3.762, 5.542, 13.96], [5.338, 3.031, 15.484], [2.085, 1.892, 16.493], [7.338, 7.422, 16.981], [4.868, 8.047, 15.957], [5.57, 6.028, 12.047], [5.691, 6.613, 16.264], [5.403, 3.567, 12.914], [9.417, 5.452, 15.135], [6.85, 1.063, 14.027], [0.428, 7.291, 17.849], [7.428, 0.033, 15.645], [8.389, 2.988, 15.361], [4.009, 0.383, 15.235], [1.498, 3.189, 14.292], [9.417, 1.245, 11.898], [3.02, 2.654, 13.884], [6.464, 1.027, 17.019]]}, "run_times": ["melt and quench of 2 cells with the learned potential PET-MAD, 64 runs (169 atoms): 4,422 to 5,879 s each on 4 vCPUs (AMD EPYC).", "r²SCAN relaxation, 128 runs (169 atoms): 109 to 1,428 s each on 16 vCPUs (AMD EPYC, Intel Xeon).", "HSE06 single point, 4 runs (169 atoms): 686 to 1,022 s each on 16 vCPUs (AMD EPYC)."]}